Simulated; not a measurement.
{"series": "on several surfaces: first InMe₂(dmp) binds at X–H and loses Me as CH₄; and in this step H₂O replaces the grafted group's Me with OH, releasing CH₄", "what_changes": "the surface", "about": "These values are gathered from the members' own records, and the series may have further members that aren't given here. A pair of members is compared in the methods that have both. The methods disagree on it if two put it in opposite orders, each by more than any stated margin, and it's otherwise too close to tell if one is within that margin. Signs are counted likewise. A percentage is null where the mean size is within the margin. Agreement between methods doesn't show that they're right.", "quantities": [{"quantity": "the barrier from the lowest earlier minimum on the surface to the saddle, in eV", "methods_and_checks": ["Plane-wave PAW DFT on slabs in the DFT code, with no zero-point terms. A learned potential proposed the structures, r²SCAN+rVV10 converged them, and any other method is a single point on those. This sort of step missed our check against measurements. Against 4 measured apparent activation energies, of silanes with silica's OH and of water with Al–CH₃, with zero-point terms added, r²SCAN+rVV10 was off by 0.27 eV on average (31% of their mean size), and too low in 2. On the same structures the error was 0.26 eV (30%) in HSE06-D3(BJ), 0.28 eV (33%) in rev-vdW-DF2, 0.48 eV (56%) in RPBE. Of 5 differences over 0.3 eV between those cases, r²SCAN+rVV10 had the right sign in 3, and was off by 0.45 eV (55%) on average. One reference was measured in supercritical CO₂, and one is our slope through two measured rates. No barrier of a metal precursor, or on a nitride, was checked. As a rough test of energies, one molecule's ligand exchanges in r²SCAN+rVV10 released this share of a whole cycle's measured heat, which includes the film's condensation: 72% for Al₂O₃. RPBE has no dispersion term, so can put a state that dispersion binds, as it does a large adsorbed molecule, far too high. The methods' agreement is therefore also counted without it."], "members": [{"member": "hydroxylated bixbyite In₂O₃(111), with 3.4 bridging OH per nm²", "note": "Only a part of the step has a saddle."}, {"member": "hydroxylated rutile SnO₂(110), with 4.7 terminal OH and 4.7 bridging OH per nm²", "note": "Its value was withheld."}, {"member": "hydroxylated wurtzite ZnO(0001), with 5.6 bridging OH per nm²", "note": "Its own record lists a doubt.", "r²SCAN+rVV10": 1.16, "HSE06-D3(BJ)": 1.33, "rev-vdW-DF2": 1.19, "RPBE": 1.16, "ωB97M-V": 1.35}, {"member": "hydroxylated β-Ga₂O₃(010), with 5.8 terminal OH and 5.8 bridging OH per nm²", "note": "Its own record lists a doubt. It counts from the gas bound at another site.", "r²SCAN+rVV10": 1.37, "HSE06-D3(BJ)": 1.49, "rev-vdW-DF2": 1.35, "RPBE": 1.49, "ωB97M-V": 1.56}], "agreement": {"margin": 0.03, "all methods but RPBE": {"on_each_member's_sign": {"agree": 2, "disagree": 0}, "on_each_pair's_order": {"agree": 1, "disagree": 0}}, "all methods": {"on_each_member's_sign": {"agree": 2, "disagree": 0}, "on_each_pair's_order": {"agree": 1, "disagree": 0}}, "HSE06-D3(BJ) against r²SCAN+rVV10": {"on_each_member's_sign": {"agree": 2, "disagree": 0}, "on_each_pair's_order": {"agree": 1, "disagree": 0}, "mean_difference": 0.145, "mean_absolute_difference_as_percent_of_the_mean_size": 11.5, "mean_absolute_difference_in_changes_between_members_as_percent_of_their_mean_size": 23.8}, "rev-vdW-DF2 against r²SCAN+rVV10": {"on_each_member's_sign": {"agree": 2, "disagree": 0}, "on_each_pair's_order": {"agree": 1, "disagree": 0}, "mean_difference": 0.005, "mean_absolute_difference_as_percent_of_the_mean_size": 2.0, "mean_absolute_difference_in_changes_between_members_as_percent_of_their_mean_size": 23.8}, "ωB97M-V against r²SCAN+rVV10": {"on_each_member's_sign": {"agree": 2, "disagree": 0}, "on_each_pair's_order": {"agree": 1, "disagree": 0}, "mean_difference": 0.19, "mean_absolute_difference_as_percent_of_the_mean_size": 15.0, "mean_absolute_difference_in_changes_between_members_as_percent_of_their_mean_size": 0.0}, "RPBE against r²SCAN+rVV10": {"on_each_member's_sign": {"agree": 2, "disagree": 0}, "on_each_pair's_order": {"agree": 1, "disagree": 0}, "mean_difference": 0.06, "mean_absolute_difference_as_percent_of_the_mean_size": 4.7, "mean_absolute_difference_in_changes_between_members_as_percent_of_their_mean_size": 57.1}}}, {"quantity": "the largest rise on the whole way from the reactants to the products, any desorption included, in eV", "methods_and_checks": ["Plane-wave PAW DFT on slabs in the DFT code, with no zero-point terms. A learned potential proposed the structures, r²SCAN+rVV10 converged them, and any other method is a single point on those. This sort of step missed our check against measurements. Against 4 measured apparent activation energies, of silanes with silica's OH and of water with Al–CH₃, with zero-point terms added, r²SCAN+rVV10 was off by 0.27 eV on average (31% of their mean size), and too low in 2. On the same structures the error was 0.26 eV (30%) in HSE06-D3(BJ), 0.28 eV (33%) in rev-vdW-DF2, 0.48 eV (56%) in RPBE. Of 5 differences over 0.3 eV between those cases, r²SCAN+rVV10 had the right sign in 3, and was off by 0.45 eV (55%) on average. One reference was measured in supercritical CO₂, and one is our slope through two measured rates. No barrier of a metal precursor, or on a nitride, was checked. As a rough test of energies, one molecule's ligand exchanges in r²SCAN+rVV10 released this share of a whole cycle's measured heat, which includes the film's condensation: 72% for Al₂O₃. RPBE has no dispersion term, so can put a state that dispersion binds, as it does a large adsorbed molecule, far too high. The methods' agreement is therefore also counted without it."], "members": [{"member": "hydroxylated bixbyite In₂O₃(111), with 3.4 bridging OH per nm²", "note": "Its own record lists a doubt. One of its bonds parts where no saddle was located, so its value may be too low. It counts from the gas bound at another site.", "r²SCAN+rVV10": 1.47, "HSE06-D3(BJ)": 1.56, "rev-vdW-DF2": 1.34, "RPBE": 1.25, "ωB97M-V": 1.65}, {"member": "hydroxylated rutile SnO₂(110), with 4.7 terminal OH and 4.7 bridging OH per nm²", "note": "Its value was withheld."}, {"member": "hydroxylated wurtzite ZnO(0001), with 5.6 bridging OH per nm²", "note": "Its own record lists a doubt.", "r²SCAN+rVV10": 1.16, "HSE06-D3(BJ)": 1.33, "rev-vdW-DF2": 1.19, "RPBE": 1.16, "ωB97M-V": 1.35}, {"member": "hydroxylated β-Ga₂O₃(010), with 5.8 terminal OH and 5.8 bridging OH per nm²", "note": "Its own record lists a doubt. It counts from the gas bound at another site.", "r²SCAN+rVV10": 1.37, "HSE06-D3(BJ)": 1.49, "rev-vdW-DF2": 1.35, "RPBE": 1.49, "ωB97M-V": 1.56}], "agreement": {"margin": 0.03, "all methods but RPBE": {"on_each_member's_sign": {"agree": 3, "disagree": 0}, "on_each_pair's_order": {"agree": 2, "disagree": 0, "too_close_to_tell": 1}}, "all methods": {"on_each_member's_sign": {"agree": 3, "disagree": 0}, "on_each_pair's_order": {"agree": 2, "disagree": 1}}, "HSE06-D3(BJ) against r²SCAN+rVV10": {"on_each_member's_sign": {"agree": 3, "disagree": 0}, "on_each_pair's_order": {"agree": 3, "disagree": 0}, "mean_difference": 0.127, "mean_absolute_difference_as_percent_of_the_mean_size": 9.5, "mean_absolute_difference_in_changes_between_members_as_percent_of_their_mean_size": 25.8}, "rev-vdW-DF2 against r²SCAN+rVV10": {"on_each_member's_sign": {"agree": 3, "disagree": 0}, "on_each_pair's_order": {"agree": 2, "disagree": 0, "too_close_to_tell": 1}, "mean_difference": -0.04, "mean_absolute_difference_as_percent_of_the_mean_size": 4.5, "mean_absolute_difference_in_changes_between_members_as_percent_of_their_mean_size": 51.6}, "ωB97M-V against r²SCAN+rVV10": {"on_each_member's_sign": {"agree": 3, "disagree": 0}, "on_each_pair's_order": {"agree": 3, "disagree": 0}, "mean_difference": 0.187, "mean_absolute_difference_as_percent_of_the_mean_size": 14.0, "mean_absolute_difference_in_changes_between_members_as_percent_of_their_mean_size": 3.2}, "RPBE against r²SCAN+rVV10": {"on_each_member's_sign": {"agree": 3, "disagree": 0}, "on_each_pair's_order": {"agree": 2, "disagree": 1}, "mean_difference": -0.0333, "mean_absolute_difference_as_percent_of_the_mean_size": 8.5, "mean_absolute_difference_in_changes_between_members_as_percent_of_their_mean_size": 109.7}}}, {"quantity": "the saddle's energy from the gas, in eV", "methods_and_checks": ["Plane-wave PAW DFT on slabs in the DFT code, with no zero-point terms. A learned potential proposed the structures, r²SCAN+rVV10 converged them, and any other method is a single point on those. This sort of step missed our check against measurements. Against 4 measured apparent activation energies, of silanes with silica's OH and of water with Al–CH₃, with zero-point terms added, r²SCAN+rVV10 was off by 0.27 eV on average (31% of their mean size), and too low in 2. On the same structures the error was 0.26 eV (30%) in HSE06-D3(BJ), 0.28 eV (33%) in rev-vdW-DF2, 0.48 eV (56%) in RPBE. Of 5 differences over 0.3 eV between those cases, r²SCAN+rVV10 had the right sign in 3, and was off by 0.45 eV (55%) on average. One reference was measured in supercritical CO₂, and one is our slope through two measured rates. No barrier of a metal precursor, or on a nitride, was checked. As a rough test of energies, one molecule's ligand exchanges in r²SCAN+rVV10 released this share of a whole cycle's measured heat, which includes the film's condensation: 72% for Al₂O₃. RPBE has no dispersion term, so can put a state that dispersion binds, as it does a large adsorbed molecule, far too high. The methods' agreement is therefore also counted without it."], "members": [{"member": "hydroxylated bixbyite In₂O₃(111), with 3.4 bridging OH per nm²", "note": "Only a part of the step has a saddle."}, {"member": "hydroxylated rutile SnO₂(110), with 4.7 terminal OH and 4.7 bridging OH per nm²", "note": "Its value was withheld."}, {"member": "hydroxylated wurtzite ZnO(0001), with 5.6 bridging OH per nm²", "note": "Its own record lists a doubt.", "r²SCAN+rVV10": 0.12, "HSE06-D3(BJ)": 0.35, "rev-vdW-DF2": 0.28, "RPBE": 0.8, "ωB97M-V": 0.38}, {"member": "hydroxylated β-Ga₂O₃(010), with 5.8 terminal OH and 5.8 bridging OH per nm²", "note": "Its own record lists a doubt.", "r²SCAN+rVV10": 0.46, "HSE06-D3(BJ)": 0.74, "rev-vdW-DF2": 0.65, "RPBE": 1.39, "ωB97M-V": 0.73}], "agreement": {"margin": 0.03, "all methods but RPBE": {"on_each_member's_sign": {"agree": 2, "disagree": 0}, "on_each_pair's_order": {"agree": 1, "disagree": 0}}, "all methods": {"on_each_member's_sign": {"agree": 2, "disagree": 0}, "on_each_pair's_order": {"agree": 1, "disagree": 0}}, "HSE06-D3(BJ) against r²SCAN+rVV10": {"on_each_member's_sign": {"agree": 2, "disagree": 0}, "on_each_pair's_order": {"agree": 1, "disagree": 0}, "mean_difference": 0.255, "mean_absolute_difference_as_percent_of_the_mean_size": 87.9, "mean_absolute_difference_in_changes_between_members_as_percent_of_their_mean_size": 14.7}, "rev-vdW-DF2 against r²SCAN+rVV10": {"on_each_member's_sign": {"agree": 2, "disagree": 0}, "on_each_pair's_order": {"agree": 1, "disagree": 0}, "mean_difference": 0.175, "mean_absolute_difference_as_percent_of_the_mean_size": 60.3, "mean_absolute_difference_in_changes_between_members_as_percent_of_their_mean_size": 8.8}, "ωB97M-V against r²SCAN+rVV10": {"on_each_member's_sign": {"agree": 2, "disagree": 0}, "on_each_pair's_order": {"agree": 1, "disagree": 0}, "mean_difference": 0.265, "mean_absolute_difference_as_percent_of_the_mean_size": 91.4, "mean_absolute_difference_in_changes_between_members_as_percent_of_their_mean_size": 2.9}, "RPBE against r²SCAN+rVV10": {"on_each_member's_sign": {"agree": 2, "disagree": 0}, "on_each_pair's_order": {"agree": 1, "disagree": 0}, "mean_difference": 0.805, "mean_absolute_difference_as_percent_of_the_mean_size": 277.6, "mean_absolute_difference_in_changes_between_members_as_percent_of_their_mean_size": 73.5}}}, {"quantity": "the adsorption energy, in eV", "methods_and_checks": ["Plane-wave PAW DFT on slabs in the DFT code, with no zero-point terms. A learned potential proposed the structures, r²SCAN+rVV10 converged them, and any other method is a single point on those. This sort of step missed our check against measurements. Against 4 measured apparent activation energies, of silanes with silica's OH and of water with Al–CH₃, with zero-point terms added, r²SCAN+rVV10 was off by 0.27 eV on average (31% of their mean size), and too low in 2. On the same structures the error was 0.26 eV (30%) in HSE06-D3(BJ), 0.28 eV (33%) in rev-vdW-DF2, 0.48 eV (56%) in RPBE. Of 5 differences over 0.3 eV between those cases, r²SCAN+rVV10 had the right sign in 3, and was off by 0.45 eV (55%) on average. One reference was measured in supercritical CO₂, and one is our slope through two measured rates. No barrier of a metal precursor, or on a nitride, was checked. As a rough test of energies, one molecule's ligand exchanges in r²SCAN+rVV10 released this share of a whole cycle's measured heat, which includes the film's condensation: 72% for Al₂O₃. RPBE has no dispersion term, so can put a state that dispersion binds, as it does a large adsorbed molecule, far too high. The methods' agreement is therefore also counted without it."], "members": [{"member": "hydroxylated bixbyite In₂O₃(111), with 3.4 bridging OH per nm²", "note": "Its own record lists a doubt.", "r²SCAN+rVV10": -1.16, "HSE06-D3(BJ)": -1.08, "rev-vdW-DF2": -1.0, "RPBE": -0.49, "ωB97M-V": -1.08}, {"member": "hydroxylated rutile SnO₂(110), with 4.7 terminal OH and 4.7 bridging OH per nm²", "note": "Its own record lists a doubt.", "r²SCAN+rVV10": -0.75, "HSE06-D3(BJ)": -0.71, "rev-vdW-DF2": -0.68, "RPBE": -0.29}, {"member": "hydroxylated wurtzite ZnO(0001), with 5.6 bridging OH per nm²", "note": "Its own record lists a doubt. In its adsorbed state a bond of the surface's own has already changed.", "r²SCAN+rVV10": -1.05, "HSE06-D3(BJ)": -0.97, "rev-vdW-DF2": -0.91, "RPBE": -0.36, "ωB97M-V": -0.97}, {"member": "hydroxylated β-Ga₂O₃(010), with 5.8 terminal OH and 5.8 bridging OH per nm²", "note": "Its own record lists a doubt.", "r²SCAN+rVV10": -0.91, "HSE06-D3(BJ)": -0.75, "rev-vdW-DF2": -0.7, "RPBE": -0.1, "ωB97M-V": -0.84}], "agreement": {"margin": 0.03, "all methods but RPBE": {"on_each_member's_sign": {"agree": 4, "disagree": 0}, "on_each_pair's_order": {"agree": 5, "disagree": 0, "too_close_to_tell": 1}}, "all methods": {"on_each_member's_sign": {"agree": 4, "disagree": 0}, "on_each_pair's_order": {"agree": 5, "disagree": 1}}, "HSE06-D3(BJ) against r²SCAN+rVV10": {"on_each_member's_sign": {"agree": 4, "disagree": 0}, "on_each_pair's_order": {"agree": 6, "disagree": 0}, "mean_difference": 0.09, "mean_absolute_difference_as_percent_of_the_mean_size": 9.3, "mean_absolute_difference_in_changes_between_members_as_percent_of_their_mean_size": 26.3}, "rev-vdW-DF2 against r²SCAN+rVV10": {"on_each_member's_sign": {"agree": 4, "disagree": 0}, "on_each_pair's_order": {"agree": 5, "disagree": 0, "too_close_to_tell": 1}, "mean_difference": 0.145, "mean_absolute_difference_as_percent_of_the_mean_size": 15.0, "mean_absolute_difference_in_changes_between_members_as_percent_of_their_mean_size": 32.1}, "ωB97M-V against r²SCAN+rVV10": {"on_each_member's_sign": {"agree": 3, "disagree": 0}, "on_each_pair's_order": {"agree": 3, "disagree": 0}, "mean_difference": 0.0767, "mean_absolute_difference_as_percent_of_the_mean_size": 7.4, "mean_absolute_difference_in_changes_between_members_as_percent_of_their_mean_size": 4.0}, "RPBE against r²SCAN+rVV10": {"on_each_member's_sign": {"agree": 4, "disagree": 0}, "on_each_pair's_order": {"agree": 5, "disagree": 1}, "mean_difference": 0.657, "mean_absolute_difference_as_percent_of_the_mean_size": 68.0, "mean_absolute_difference_in_changes_between_members_as_percent_of_their_mean_size": 78.1}}}, {"quantity": "the reaction energy, in eV", "methods_and_checks": ["Plane-wave PAW DFT on slabs in the DFT code, with no zero-point terms. A learned potential proposed the structures, r²SCAN+rVV10 converged them, and any other method is a single point on those. This sort of step missed our check against measurements. Against 4 measured apparent activation energies, of silanes with silica's OH and of water with Al–CH₃, with zero-point terms added, r²SCAN+rVV10 was off by 0.27 eV on average (31% of their mean size), and too low in 2. On the same structures the error was 0.26 eV (30%) in HSE06-D3(BJ), 0.28 eV (33%) in rev-vdW-DF2, 0.48 eV (56%) in RPBE. Of 5 differences over 0.3 eV between those cases, r²SCAN+rVV10 had the right sign in 3, and was off by 0.45 eV (55%) on average. One reference was measured in supercritical CO₂, and one is our slope through two measured rates. No barrier of a metal precursor, or on a nitride, was checked. As a rough test of energies, one molecule's ligand exchanges in r²SCAN+rVV10 released this share of a whole cycle's measured heat, which includes the film's condensation: 72% for Al₂O₃. RPBE has no dispersion term, so can put a state that dispersion binds, as it does a large adsorbed molecule, far too high. The methods' agreement is therefore also counted without it."], "members": [{"member": "hydroxylated bixbyite In₂O₃(111), with 3.4 bridging OH per nm²", "note": "Its own record lists a doubt.", "r²SCAN+rVV10": -0.98, "HSE06-D3(BJ)": -0.84, "rev-vdW-DF2": -0.94, "RPBE": -0.92, "ωB97M-V": -0.87}, {"member": "hydroxylated rutile SnO₂(110), with 4.7 terminal OH and 4.7 bridging OH per nm²", "note": "Its own record lists a doubt.", "r²SCAN+rVV10": -1.01, "HSE06-D3(BJ)": -0.84, "rev-vdW-DF2": -0.85, "RPBE": -0.86}, {"member": "hydroxylated wurtzite ZnO(0001), with 5.6 bridging OH per nm²", "note": "Its own record lists a doubt.", "r²SCAN+rVV10": -0.94, "HSE06-D3(BJ)": -0.73, "rev-vdW-DF2": -0.82, "RPBE": -0.74, "ωB97M-V": -0.78}, {"member": "hydroxylated β-Ga₂O₃(010), with 5.8 terminal OH and 5.8 bridging OH per nm²", "note": "Its own record lists a doubt.", "r²SCAN+rVV10": -1.91, "HSE06-D3(BJ)": -1.7, "rev-vdW-DF2": -1.63, "RPBE": -1.08, "ωB97M-V": -1.78}], "agreement": {"margin": 0.03, "all methods but RPBE": {"on_each_member's_sign": {"agree": 4, "disagree": 0}, "on_each_pair's_order": {"agree": 4, "disagree": 0, "too_close_to_tell": 2}}, "all methods": {"on_each_member's_sign": {"agree": 4, "disagree": 0}, "on_each_pair's_order": {"agree": 4, "disagree": 0, "too_close_to_tell": 2}}, "HSE06-D3(BJ) against r²SCAN+rVV10": {"on_each_member's_sign": {"agree": 4, "disagree": 0}, "on_each_pair's_order": {"agree": 5, "disagree": 0, "too_close_to_tell": 1}, "mean_difference": 0.182, "mean_absolute_difference_as_percent_of_the_mean_size": 15.1, "mean_absolute_difference_in_changes_between_members_as_percent_of_their_mean_size": 8.5}, "rev-vdW-DF2 against r²SCAN+rVV10": {"on_each_member's_sign": {"agree": 4, "disagree": 0}, "on_each_pair's_order": {"agree": 4, "disagree": 0, "too_close_to_tell": 2}, "mean_difference": 0.15, "mean_absolute_difference_as_percent_of_the_mean_size": 12.4, "mean_absolute_difference_in_changes_between_members_as_percent_of_their_mean_size": 25.9}, "ωB97M-V against r²SCAN+rVV10": {"on_each_member's_sign": {"agree": 3, "disagree": 0}, "on_each_pair's_order": {"agree": 3, "disagree": 0}, "mean_difference": 0.133, "mean_absolute_difference_as_percent_of_the_mean_size": 10.4, "mean_absolute_difference_in_changes_between_members_as_percent_of_their_mean_size": 5.2}, "RPBE against r²SCAN+rVV10": {"on_each_member's_sign": {"agree": 4, "disagree": 0}, "on_each_pair's_order": {"agree": 5, "disagree": 0, "too_close_to_tell": 1}, "mean_difference": 0.31, "mean_absolute_difference_as_percent_of_the_mean_size": 25.6, "mean_absolute_difference_in_changes_between_members_as_percent_of_their_mean_size": 80.3}}}]}